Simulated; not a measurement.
{"formula": "TiPt2Zn2Ga", "space_group": "Pmc2_1", "property": "relaxed structure and formation energy", "method": {"name": "r²SCAN", "program": "our DFT code", "known_error": "On alloys and other crystals with few anions or none in our tests, it missed measured formation enthalpies by 0.05 eV per atom and volumes by 1.5% on average. Its competing phases and elements may have used any of our builds. Put on one zero, their energies agreed within 0.13 meV per atom in nine of ten, but about one magnetic run in fifty ended in another state."}, "notes": ["A learned potential took the relaxation's first steps, and DFT finished it. No distortion of lower symmetry was looked for, except any that an order of spins or orbitals brings, so the crystal may be unstable against one.", "The values with spin–orbit coupling rest on a further run, with no atom moved. All the others leave it out. In our tests on six compounds, our DFT code and VASP differed by 0.01 eV per atom on average in the coupling's effect on the formation energy.", "The hull is built from a list of measured and predicted phases of these elements, in the same method. Most of those were relaxed by a learned potential and then loosely by DFT, which in a few left the potential's cell as it was.", "In our tests the cohesive energies of 22 transition metals missed by 0.4 eV per atom on average, and a compound carries its elements' errors in proportion.", "The states at the Fermi level are averaged over about 0.1 eV.", "A label such as Pt1 counts that element's sites, in the structure's order.", "Our list of phases has no other structure of this formula, so none was compared."], "values": {"formation_energy_eV_per_atom": -0.629, "energy_above_hull_meV_per_atom": 82, "cohesive_energy_eV_per_atom": 4.27, "band_gap_eV": 0.0, "states_at_fermi_level_per_eV_per_atom": 0.3, "unenhanced_sommerfeld_coefficient_mJ_per_K2_per_mol_of_atoms": 0.72, "density_g_per_cm3": 11.51, "volume_Å3_per_atom": 15.35, "magnetic_order": "none", "formation_energy_with_spin_orbit_eV_per_atom": -0.618, "band_gap_with_spin_orbit_eV": 0.0, "states_at_fermi_level_with_spin_orbit_per_eV_per_atom": 0.31, "dimensions_of_bonding": 3, "is_polar": true, "nearest_neighbours_Å": {"Pt–Ga": 2.54, "Pt–Zn": 2.55, "Ti–Pt": 2.62, "Zn–Zn": 2.72}, "neighbours": {"Ti": "5 Pt (1 at 2.62, 2 at 2.70 and 2 at 2.71 Å), 4 Zn (1 at 2.66, 1 at 3.04 and 2 at 3.22 Å), 2 Ga at 2.88 Å and 2 Ti at 3.25 Å", "Pt1": "2 Ga at 2.54 Å, 6 Zn at 2.55 to 2.78 Å and 1 Ti at 2.62 Å", "Pt2": "2 Ga at 2.55 Å, 3 Zn (2 at 2.66 and 1 at 2.74 Å), 4 Ti (2 at 2.70 and 2 at 2.71 Å) and 2 Pt at 3.06 Å", "Zn1": "4 Pt (1 at 2.55, 1 at 2.58 and 2 at 2.66 Å), 2 Ti at 2.66 and 3.04 Å, 2 Ga at 2.67 Å and 2 Zn at 2.72 Å", "Zn2": "4 Zn (2 at 2.72 and 2 at 3.25 Å), 5 Pt (3 at 2.74 and 2 at 2.78 Å), 2 Ga at 2.79 and 2.92 Å and 2 Ti at 3.22 Å", "Ga": "4 Pt (2 at 2.54 and 2 at 2.55 Å), 4 Zn (2 at 2.67, 1 at 2.79 and 1 at 2.92 Å) and 2 Ti at 2.88 Å"}, "lowest_mixture_of_other_formulas": [{"formula": "PtZn2", "space_group": "Cmcm", "share_of_atoms": 0.5, "formation_energy_eV_per_atom": -0.512, "structure_is_from": "Alexandria"}, {"formula": "TiPtGa", "space_group": "P-62c", "share_of_atoms": 0.5, "formation_energy_eV_per_atom": -0.909, "structure_is_by_analogy": true}], "energy_above_that_mixture_meV_per_atom": 82}, "structure": {"cell": {"a": 4.111, "b": 7.933, "c": 5.648}, "sites": [["Ti", "2a", 0, 0.101, 0], ["Pt", "2a", 0, 0.404, 0.1834], ["Pt", "2b", 0.5, 0.0747, 0.6927], ["Zn", "2a", 0, 0.2762, 0.5987], ["Zn", "2b", 0.5, 0.3982, 0.8639], ["Ga", "2b", 0.5, 0.2365, 0.3034]], "relaxed_in": "r²SCAN", "before_relaxation": {"source": "a calculated one from the Alexandria database", "space_group": "Pmc2_1", "cell": {"a": 4.135, "b": 8.038, "c": 5.688}, "sites": [["Ti", "2a", 0, 0.0998, 0], ["Pt", "2a", 0, 0.4035, 0.1817], ["Pt", "2b", 0.5, 0.0754, 0.6947], ["Zn", "2a", 0, 0.2763, 0.5992], ["Zn", "2b", 0.5, 0.3994, 0.8626], ["Ga", "2b", 0.5, 0.2345, 0.302]]}}, "notes_on_the_results": {"notes": ["The formation energy is relative to ω-Ti (lower in r²SCAN than its usual form), fcc Pt, hcp Zn and α-Ga.", "No lower state came from starting with parallel or opposed spins."]}, "run_times": {"relaxation_and_ground_state": ["The learned potential PET-MAD, first guess at the structure, which DFT may not use (12 atoms): 9 s on 4 vCPUs (AMD EPYC).", "Our DFT code, r²SCAN single point, 7 runs (12 atoms): from 11 s (48 k-points, spin-polarised) to 45 s (180 k-points, spin-polarised, light settings) on 4 vCPUs, summing to 2.9 min.", "Our DFT code, r²SCAN single point, 6 runs: from 17 s (12 atoms, 490 k-points) to 64 s (24 atoms, 90 k-points, spin-polarised, light settings) on 16 vCPUs, summing to 3.5 min.", "Our DFT code, r²SCAN relaxation, 2 runs (12 atoms): 22 s (210 k-points, 6 steps) and 33 s (490 k-points, 5 steps) on 16 vCPUs (Intel Xeon).", "Our DFT code, r²SCAN single point with band energies (12 atoms, 240 k-points, bands at 220 k-points): 26 s on 16 vCPUs (Intel Xeon).", "Our DFT code, r²SCAN single point with density of states (12 atoms, 108 k-points, 864-point k-mesh for the density of states): 16 s on 16 vCPUs (Intel Xeon).", "Our DFT code, r²SCAN+SOC single point with density of states (12 atoms, 108 k-points, 864-point k-mesh for the density of states): 83 s on 16 vCPUs (Intel Xeon).", "Together these used 1.9 vCPU-hours."]}}